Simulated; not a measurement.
{"formula": "Ba2UPuS6", "space_group": "P2_1/c", "property": "band gap", "method": {"name": "HSE06, without phonons or spin–orbit coupling", "program": "dft", "known_error": "We have no test on such magnets, and in our tests on four magnetic dioxides of actinides HSE06 missed the measured gap by 0.3 eV on average."}, "notes": ["The least direct gap is taken within one spin.", "HSE06 with spin–orbit coupling isn't set up here for magnets.", "Spin–orbit coupling, which is left out, splits a partly filled f shell, and may change this gap markedly.", "Coordinates of k are in the reciprocal axes of the conventional cell.", "The remaining notes are on the crystal's structure and ground state.", "A partly filled 5f shell has several states in r²SCAN, and a calculation can end in one that is up to 0.1 eV per atom above the lowest, with another gap and another ranking of the magnetic orders.", "The ground state's moments on uranium and plutonium are the spins alone, without the orbital moments that spin–orbit coupling brings. The real moments on uranium and plutonium, and their order, may be quite different, or they may vanish.", "r²SCAN puts the filled 5f levels of uranium and plutonium too high and the empty ones too low, so the real gap may be much wider than r²SCAN's.", "The ground state's two gaps alone don't show whether spin–orbit coupling has inverted the bands.", "r²SCAN+rVV10 can choose the wrong magnetic order, or give one to a crystal that really has none."], "structure": {"cell": {"a": 7.17, "b": 7.483, "c": 12.58, "beta": 124.65}, "sites": [["Ba", "4e", 0.2318, 0.0629, 0.7499], ["U", "2a", 0, 0, 0], ["Pu", "2d", 0.5, 0, 0.5], ["S", "4e", 0.1463, 0.2089, 0.4523], ["S", "4e", 0.2502, 0.6958, 0.4555], ["S", "4e", 0.3317, 0.0223, 0.2437]], "relaxed_in": "r²SCAN+rVV10", "starting_structure": "a calculated one from the Alexandria database"}, "values": {"band_gap_eV": 1.76, "gap_type": "indirect", "valence_top_at": "zone-boundary point k = (0, 0.5, 0.5)", "conduction_bottom_at": "zone-boundary point k = (0.5, 0, 0)", "least_direct_gap_eV": 1.8, "least_direct_gap_at": "zone-boundary point k = (0, 0.5, 0.5)", "band_gap_with_spin_orbit_eV": null}, "ground_state": {"method": "r²SCAN+rVV10", "program": "dft", "energy_above_hull_meV_per_atom": 0, "band_gap_eV": 0.36, "band_gap_with_spin_orbit_eV": 0.12, "magnetic_order": "ferromagnetic"}, "notes_on_the_results": {"notes": ["Both edges belong to the majority spin."]}, "run_times": {"this_property": ["HSE06 single point with band energies (20 atoms, 18 k-points, bands at 8 k-points, spin-polarised): 1.7 h on 16 vCPUs (Intel Xeon).", "HSE06 single point with band energies (20 atoms, 18 k-points, bands at 8 k-points, spin-polarised): 16 min on 32 vCPUs (Intel Xeon).", "PBEsol+U single point, with its SCF unconverged (20 atoms, 4 k-points, spin-polarised): 2.7 min on 4 vCPUs (Intel Xeon).", "PBEsol+U single point, 2 runs (20 atoms, 4 k-points, spin-polarised): 52 s to 8.3 min each on 4 vCPUs (Intel Xeon).", "PBEsol+U search for the lowest filling of the orbitals (20 atoms, 4 k-points, spin-polarised, light settings): 13 min on 4 vCPUs (Intel Xeon).", "Together these used 37 vCPU-hours."]}}